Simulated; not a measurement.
{"formula": "CaPd2Sn", "space_group": "R-3m", "property": "electric field gradients and quadrupole couplings", "method": {"name": "r²SCAN", "program": "our DFT code", "known_error": "In our tests on 74 crystals, 83 quadrupole couplings of various elements lay typically 10% from the measured ones, and within 25% four times in five, though small ones can be far off."}, "notes": ["The gradients are for atoms at rest. Vzz is the tensor's principal value of largest size. A coupling is the size of eQVzz/h, for the isotope's tabulated quadrupole moment Q (Stone, IAEA, INDC(NDS)-0833, 2021).", "Spin–orbit coupling is left out, which can move the gradients at and beside Sn. In our tests it moved some heavy elements' by next to nothing, and Bi's in Bi₂Se₃ by over half.", "The gradient at Pd is what is left of large parts that cancel. In our repeats of gradients over 0.3 × 10²¹ V/m² that passed our other checks, our DFT code's and VASP's sizes differed by over a quarter at 3 of 36 sites of Pd and 12 of 55 of Pt."], "caution": "Some of these results are doubtful; see the notes after them.", "values": {"sites": {"Ca": {"Vzz_1e21_V_per_m2": -2.99, "asymmetry": 0.0, "Vzz_axis": "along c (towards a neighbouring Pd)", "isotope": "43Ca", "quadrupole_coupling_size_MHz": 2.95, "highest_NQR_line_MHz": 0.631}, "Pd": {"Vzz_1e21_V_per_m2": 8.8, "asymmetry": 0.0, "isotope": "105Pd", "quadrupole_coupling_size_MHz": 140, "highest_NQR_line_MHz": 42.1}, "Sn": {"Vzz_1e21_V_per_m2": 21.3, "asymmetry": 0.0}}}, "structure": {"cell": {"a": 4.597, "c": 13.972}, "sites": [["Ca", "3a", 0, 0, 0], ["Pd", "6c", 0, 0, 0.2068], ["Sn", "3b", 0, 0, 0.5]], "relaxed_in": "r²SCAN", "starting_structure": "a calculated one from the Alexandria database"}, "ground_state": {"method": "r²SCAN", "program": "our DFT code", "energy_above_hull_meV_per_atom": 41, "magnetic_order": "none"}, "notes_on_the_results": {"notes": ["At Pd and Sn, a coarser mesh of k-points may change the gradient by up to a quarter, or by 0.04 × 10²¹ V/m² where it is small.", "The remaining notes are on the crystal's structure and ground state.", "The crystal lies 41 meV per atom above another structure of this formula, one built by analogy with a form of EuPd₂Ge, in space group Pna2_1."]}, "run_times": {"this_property": ["Our DFT code, r²SCAN single point with electric field gradients, 2 runs (4 atoms): 5 s (5,488 k-points) and 15 s (12,096 k-points) on 16 vCPUs (AMD EPYC)."]}}